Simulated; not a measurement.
{"formula": "Ac4RhPtBr2", "space_group": "P2/m", "property": "Bader charges", "method": {"name": "r²SCAN+rVV10, with Bader's analysis of the density", "program": "our DFT code", "known_error": "In our tests on over 100 crystals, our DFT code's and VASP's mean charges of an element differed by 0.01 e in the median, and by about 0.3 e at most, in perchlorates, where our DFT code's match a calculation with all the electrons."}, "notes": ["A Bader charge is not an oxidation state: in a salt it's usually smaller, and in an alloy it also counts how the atoms share the space.", "Our own script averages the atoms' charges, and gives any maximum of the density on a bond between two like atoms of a non-metal or metalloid to those atoms.", "Electrons between the atoms, as in an electride, count as an atom's unless the density has a maximum there.", "The values leave out spin–orbit coupling."], "structure": {"cell": {"a": 7.576, "b": 4.345, "c": 8.534, "beta": 107.25}, "sites": [["Ac", "2m", 0.2628, 0, 0.8031], ["Ac", "2n", 0.2283, 0.5, 0.1972], ["Rh", "1a", 0, 0, 0], ["Pt", "1e", 0.5, 0.5, 0], ["Br", "1f", 0, 0.5, 0.5], ["Br", "1g", 0.5, 0, 0.5]], "relaxed_in": "r²SCAN+rVV10", "starting_structure": "a calculated one from the Alexandria database"}, "values": {"mean_charges_e": {"Ac": 1.56, "Rh": -2.17, "Pt": -2.29, "Br": -0.89}, "mean_basin_volumes_Å3": {"Ac": 29.4, "Rh": 34.4, "Pt": 37.2, "Br": 39.6}}, "ground_state": {"method": "r²SCAN+rVV10", "program": "our DFT code", "energy_above_hull_meV_per_atom": 0, "magnetic_order": "none"}, "run_times": {"this_property": ["Our DFT code, r²SCAN+rVV10 single point with Bader charges (8 atoms, 336 k-points): 22 s on 16 vCPUs (Intel Xeon)."]}}